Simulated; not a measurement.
{"subject": "Diffusion of As in place of Si, with one Si vacancy, along the coincidence interface of tetragonal MoSi2(110) with N-terminated TiN(111)", "series": ["Vacancies, alone or with a guest, diffusing along the coincidence interface of tetragonal MoSi2(110) with N-terminated TiN(111), in which the moving element changes", "Diffusion of As in place of Si, with one Si vacancy, along interfaces of MoSi2 (C11b), in which the liner or cap changes"], "method": "Plane-wave PAW r²SCAN, at a cutoff of 510 eV, with no spin–orbit coupling, zero-point energy, tunnelling or entropy. The periodic cell has 141 sites and one defect, 9.0 Å from its images. Its size is fixed, as are the atoms at its second interface, 14.2 Å away through the MoSi2 and 9.4 Å on the other side. The perfect crystal's cell has 81 sites, and meshes that are about as dense. The perfect crystal's lowest form was also relaxed in r²SCAN in a cell of 432 sites. That changes its lowest energy by -0.36 eV in r²SCAN, -0.28 eV in PBEsol and -0.29 eV in RPBE, and the segregation energies count from there. The perfect crystal's barriers are still the smaller cell's. A learned potential proposed the defect's forms and the hops between them, some of several atoms at once, from 4.5 Å into the MoSi2, where heights are negative, to 1.0 Å beyond the interface. The guest wasn't tried on the sites of the TiN or inside that, where it may lie lower. An optimiser of ours then relaxed on r²SCAN's forces the forms that might be lowest, and the forms and saddles of the lowest routes, aiming at 0.03 eV/Å, on 6 k-points and with a Gaussian smearing of 0.25 eV. Those runs had no spin. It passed by those of the host's hops that the potential, corrected by the case's DFT results, put about 0.3 eV or more under their route's top. Hops in which atoms pass from site to site in a ring round the cell, or that take an antisite about half its width from the rest of the defect, were left out. Each relaxed hop was traced from end to end, in steps that move no atom by more than about 1 Å, so a short one may have no points but its ends and its top. No frequencies were calculated. Each energy is a single point on 35 k-points, with a search for lower electronic states, extrapolated from a smearing of 0.15 eV. There the program solves a few k-points and interpolates to the rest, and the search's trials take a coarser mesh. The other methods are such single points on r²SCAN's deciding structures, on 35 k-points, scaled to their own volume of MoSi2: PBEsol (480 eV, lengths × 0.9978) and RPBE (480 eV, lengths × 1.0101). Lengths, charges and moments are r²SCAN's. A route is a chain of hops that carries As on without end, at least partly along the named direction, and its migration barrier is its highest point over that defect's lowest form. A guest and its vacancy or extra atom travel together, within about half the cell's width, so routes on which they part are left out. Of the host's atoms only Si was sent from site to site, so forms and routes with antisites weren't sought, though any that turned up count. They could raise or lower the barrier. Each migration barrier counts from the lowest state in its own cell, so where the interface binds the mover it can have a higher one than the crystal and still carry more.", "known_errors": "In random cases without a gap, a second search, twice as hard and on another potential, changed the easiest direction's value by 0.03 eV on average (2% of the mean value), and by over 0.1 eV in 4 of 32, and the other direction's by 0.02 eV on average (1% of the mean value), and by over 0.1 eV in 3 of 32. In tests, mostly of metals' grain boundaries, a new search in a cell of about twice the area changed the easiest direction's value by 0.15 eV on average (8% of the mean value), and by over 0.1 eV in 7 of 12, and the other direction's by 0.13 eV on average (6% of the mean value), and by over 0.1 eV in 3 of 11. One ordered boundary or interface at 0 K isn't a real one, which is more disordered and has many routes. In MoSi2 and WSi2 a defect's energy can converge slowly with the cell's size. So a weak binding's sign may differ at a lower coverage. ", "lab_check": "This sort missed its lab check, of activation energies along wires' interfaces. Differences between liners or caps were off by 0.39 eV, or 128% of their measured size. Real liners and caps are often amorphous, and ours are crystals.", "clean_interface": {"method": "r²SCAN", "surface_cells_of_wire_and_partner": [4, 9], "angle_between_their_shortest_lattice_vectors_deg": 0.1, "wire_strain_percent": 0, "partner_principal_strains_percent": [0.9, 0.6], "wire_thickness_A": 14.2, "partner_thickness_A": 9.4, "wire_atoms_in_a_full_layer": 12, "wire_atoms_added_at_the_interface": 6, "wires_outer_layers": [{"atoms": 6, "spacing_from_the_partners_first_layer_A": 0.97}, {"atoms": 12, "spacing_from_the_partners_first_layer_A": 3.25}], "pairs_across_the_interface": {"Mo-N": {"shortest_A": 2.11, "within_2.7_A": {"pairs_per_nm2": 8.5, "mean_A": 2.15}}, "Mo-Ti": {"shortest_A": 2.66, "within_3.77_A": {"pairs_per_nm2": 8.5, "mean_A": 2.81}}, "Si-N": {"shortest_A": 1.81, "within_2.18_A": {"pairs_per_nm2": 16.9, "mean_A": 1.86}}, "Si-Ti": {"shortest_A": 2.41, "within_3.25_A": {"pairs_per_nm2": 14.1, "mean_A": 2.8}}}, "work_of_separation_J_m2": 3.15, "parted_face": "The faces keep the interface's own arrangement or number of atoms, so they aren't both perfect.", "work_of_adhesion_against_a_perfect_face_J_m2": 2.27, "work_of_parting_one_layer_within_the_wire_J_m2": 4.23, "found_by": "learned potentials' searches over translations and the number of the wire's formula units, with the lowest forms relaxed in r²SCAN. The orientation and termination were chosen, and the interface was kept sharp."}, "in_the_perfect_crystal": [{"defect": "As in place of Si, with one Si vacancy", "searched": {"PET-MAD": {"starts": 42, "forms": 11, "paths": 16}, "r²SCAN": {"forms": 3, "paths": 2}}, "forms": [{"form": "A", "As": {"neighbours_A": {"Mo": [2.57, 2.57, 2.57, 2.57, 2.78], "Si": [2.75, 2.75, 2.75, 2.75, 3.22, 3.22, 3.22, 3.22]}, "next_atom_beyond_those_A": 3.96, "Voronoi_volume_A3": 15.5, "from_the_nearest_Si_site_A": 0.18, "Bader_charge_e": -0.56}, "emptiest_Si_site_before_it_was_emptied": {"neighbours_A": {"Si": [2.58, 2.63, 2.63, 2.63, 2.63, 3.2, 3.2, 3.2, 3.2], "Mo": [2.6, 2.6, 2.6, 2.6, 2.62]}, "next_atom_beyond_those_A": 4.11, "Voronoi_volume_A3": 13.4}, "nearest_atom_to_that_site_now_A": 2.4, "As_to_that_A": 2.4, "over_the_lowest_form_eV": {"r²SCAN": 0.0}}, {"form": "B", "As": {"neighbours_A": {"Mo": [2.54, 2.61, 2.64, 2.64, 2.76], "Si": [2.63, 2.63, 2.69, 2.78, 3.04, 3.04, 3.32, 3.32]}, "next_atom_beyond_those_A": 4.07, "Voronoi_volume_A3": 15.3, "from_the_nearest_Si_site_A": 0.17, "Bader_charge_e": -0.5}, "emptiest_Si_site_before_it_was_emptied": {"neighbours_A": {"Si": [2.58, 2.63, 2.63, 2.63, 2.63, 3.2, 3.2, 3.2, 3.2], "Mo": [2.6, 2.6, 2.6, 2.6, 2.62]}, "next_atom_beyond_those_A": 4.11, "Voronoi_volume_A3": 13.4}, "nearest_atom_to_that_site_now_A": 2.45, "As_to_that_A": 2.46, "over_the_lowest_form_eV": {"r²SCAN": 0.18}}, {"form": "C", "As": {"neighbours_A": {"Mo": [2.58, 2.58, 2.63, 2.63, 2.64], "Si": [2.63, 2.64, 2.64, 2.71, 2.71, 3.21, 3.21, 3.33]}, "next_atom_beyond_those_A": 3.99, "Voronoi_volume_A3": 14.0, "from_the_nearest_Si_site_A": 0.06, "Bader_charge_e": -0.58}, "emptiest_Si_site_before_it_was_emptied": {"neighbours_A": {"Si": [2.58, 2.63, 2.63, 2.63, 2.63, 3.2, 3.2, 3.2, 3.2], "Mo": [2.6, 2.6, 2.6, 2.6, 2.62]}, "next_atom_beyond_those_A": 4.11, "Voronoi_volume_A3": 13.4}, "nearest_atom_to_that_site_now_A": 2.46, "As_to_that_A": 3.14, "over_the_lowest_form_eV": {"r²SCAN": 0.35}}], "main_hops": [{"hop": 1, "between_forms": ["B", "B"], "atoms_that_move_A": [["As", 2.3]], "As_at_the_top": {"neighbours_A": {"Mo": [2.4, 2.4], "Si": [2.45, 2.46]}, "next_atom_beyond_those_A": 2.91, "Voronoi_volume_A3": 16.9, "Bader_charge_e": -0.49}, "top_over_its_two_ends_eV": {"r²SCAN": [0.63, 0.63]}, "top_over_the_lowest_form_eV": {"r²SCAN": 0.81}}, {"hop": 2, "between_forms": ["B", "C"], "atoms_that_move_A": [["Si", 2.43]], "Si_at_the_top": {"neighbours_A": {"Mo": [2.37, 2.4], "Si": [2.38, 2.4]}, "next_atom_beyond_those_A": 2.85, "Voronoi_volume_A3": 16.5, "Bader_charge_e": 0.03}, "top_over_its_two_ends_eV": {"r²SCAN": [0.73, 0.56]}, "top_over_the_lowest_form_eV": {"r²SCAN": 0.91}}], "lowest_route_in_any_direction": {"hops_in_a_repeat": 10, "repeat_A": 4.53, "highest_hop": 2, "migration_barrier_eV": {"r²SCAN": 0.91, "PBEsol": 0.91, "RPBE": 0.83}}}], "at_the_interface": [{"defect": "As in place of Si, with one Si vacancy", "searched": {"PET-MAD": {"starts": 233, "forms": 270, "paths": 664}, "r²SCAN": {"forms": 39, "paths": 22, "further_tops_looked_at": 44}}, "forms": [{"form": "A", "As": {"height_A": -1.81, "neighbours_A": {"Mo": [2.58, 2.6, 2.66, 2.71], "Si": [2.59, 2.7, 2.74, 2.8]}, "next_atom_beyond_those_A": 3.16, "Voronoi_volume_A3": 16.8, "from_the_nearest_Si_site_A": 0.22, "Bader_charge_e": -0.45}, "emptiest_Si_site_before_it_was_emptied": {"height_A": 0.32, "neighbours_A": {"N": [1.83, 1.83, 1.84]}, "next_atom_beyond_those_A": 2.43, "Voronoi_volume_A3": 11.6}, "nearest_atom_to_that_site_now_A": 1.87, "As_to_that_A": 3.13, "over_the_lowest_form_eV": {"r²SCAN": 0.0}}, {"form": "B", "As": {"height_A": -1.95, "neighbours_A": {"Mo": [2.56, 2.56, 2.65, 2.65], "Si": [2.62, 2.62, 2.7, 2.72]}, "next_atom_beyond_those_A": 3.22, "Voronoi_volume_A3": 16.3, "from_the_nearest_Si_site_A": 0.13, "Bader_charge_e": -0.43}, "emptiest_Si_site_before_it_was_emptied": {"height_A": 0.32, "neighbours_A": {"N": [1.83, 1.83, 1.84]}, "next_atom_beyond_those_A": 2.43, "Voronoi_volume_A3": 11.6}, "nearest_atom_to_that_site_now_A": 1.88, "As_to_that_A": 4.91, "over_the_lowest_form_eV": {"r²SCAN": 0.05}}, {"form": "C", "As": {"height_A": -1.93, "neighbours_A": {"Mo": [2.56, 2.63, 2.65, 2.66], "Si": [2.63, 2.66, 2.71]}, "next_atom_beyond_those_A": 3.2, "Voronoi_volume_A3": 18.5, "from_the_nearest_Si_site_A": 0.09, "Bader_charge_e": -0.47, "moment_muB": 0.0}, "emptiest_Si_site_before_it_was_emptied": {"height_A": -1.97, "neighbours_A": {"Si": [2.5, 2.59, 2.59, 2.63], "Mo": [2.57, 2.62, 2.67, 2.67]}, "next_atom_beyond_those_A": 3.21, "Voronoi_volume_A3": 16.6}, "nearest_atom_to_that_site_now_A": 2.53, "As_to_that_A": 2.54, "over_the_lowest_form_eV": {"r²SCAN": 0.08}}, {"form": "D", "As": {"height_A": -1.92, "neighbours_A": {"Mo": [2.44, 2.5, 2.65, 2.68, 2.71], "Si": [2.58, 2.61, 2.72, 2.92]}, "next_atom_beyond_those_A": 3.2, "Voronoi_volume_A3": 14.8, "from_the_nearest_Si_site_A": 0.06, "Bader_charge_e": -0.57}, "emptiest_Si_site_before_it_was_emptied": {"height_A": 0.32, "neighbours_A": {"N": [1.83, 1.83, 1.84]}, "next_atom_beyond_those_A": 2.43, "Voronoi_volume_A3": 11.6}, "nearest_atom_to_that_site_now_A": 1.89, "As_to_that_A": 3.88, "over_the_lowest_form_eV": {"r²SCAN": 0.22}}, {"form": "E", "As": {"height_A": -1.49, "neighbours_A": {"Si": [2.4], "Mo": [2.45, 2.48, 2.55, 2.78], "N": [3.04]}, "next_atom_beyond_those_A": 3.38, "Voronoi_volume_A3": 18.2, "from_the_nearest_Si_site_A": 1.24, "Bader_charge_e": -0.7}, "emptiest_Si_site_before_it_was_emptied": {"height_A": 0.32, "neighbours_A": {"N": [1.83, 1.83, 1.84]}, "next_atom_beyond_those_A": 2.43, "Voronoi_volume_A3": 11.6}, "nearest_atom_to_that_site_now_A": 1.93, "As_to_that_A": 3.14, "host_atoms_well_off_their_sites": 2, "over_the_lowest_form_eV": {"r²SCAN": 1.18}}], "main_hops": [{"hop": 1, "between_forms": ["one that isn't listed", "A"], "atoms_that_move_A": [["Si", 2.48], ["Si", 2.34]], "Si_at_the_top": {"height_A": -0.46, "neighbours_A": {"N": [1.81]}, "next_atom_beyond_those_A": 2.36, "Voronoi_volume_A3": 13.7, "Bader_charge_e": 0.69}, "top_over_the_lowest_form_eV": {"r²SCAN": 1.7}}, {"hop": 2, "between_forms": ["one that isn't listed", "one that isn't listed"], "atoms_that_move_A": [["Si", 2.07]], "Si_at_the_top": {"height_A": -0.27, "neighbours_A": {"N": [1.74]}, "next_atom_beyond_those_A": 2.42, "Voronoi_volume_A3": 16.3, "Bader_charge_e": 0.88}, "top_over_the_lowest_form_eV": {"r²SCAN": 1.76}}, {"hop": 3, "between_forms": ["E", "D"], "atoms_that_move_A": [["Si", 2.03], ["Si", 1.47], ["As", 1.24]], "As_at_the_top": {"height_A": -1.62, "neighbours_A": {"Si": [2.39], "Mo": [2.48, 2.48, 2.5, 2.69]}, "next_atom_beyond_those_A": 3.09, "Voronoi_volume_A3": 17.0, "Bader_charge_e": -0.65}, "top_over_its_two_ends_eV": {"r²SCAN": [0.58, 1.54]}, "top_over_the_lowest_form_eV": {"r²SCAN": 1.76}}], "lowest_route_along_[-111]": {"highest_hop": 3, "migration_barrier_eV": {"r²SCAN": 1.76, "PBEsol": 1.71, "RPBE": 1.68}}, "lowest_route_along_the_normal_to_[-111]": {"highest_hop": 3, "migration_barrier_eV": {"r²SCAN": 1.76, "PBEsol": 1.71, "RPBE": 1.68}}}], "result": {"in the perfect crystal": {"migration_barrier_eV": {"r²SCAN": 0.91, "PBEsol": 0.91, "RPBE": 0.83}}, "along [-111]": {"migration_barrier_eV": {"r²SCAN": 1.76, "PBEsol": 1.71, "RPBE": 1.68}}, "along the normal to [-111]": {"migration_barrier_eV": {"r²SCAN": 1.76, "PBEsol": 1.71, "RPBE": 1.68}}, "segregation_energy_eV_negative_if_bound": {"r²SCAN": -1.21, "PBEsol": -0.95, "RPBE": -1.24}, "easiest_top_over_the_lowest_state_in_the_perfect_crystal_eV": {"r²SCAN": 0.55, "PBEsol": 0.75, "RPBE": 0.44}, "easiest_direction_less_the_perfect_crystal_eV": {"r²SCAN": 0.85, "PBEsol": 0.79, "RPBE": 0.85}, "agreement": "The methods agree on the sign. In r²SCAN, PBEsol and RPBE the migration barrier is higher along the interface. They span 0.06 eV, or 7% of the largest.", "with_the_segregation_energy_counted": {"about": "That difference plus the segregation energy is the change in the activation energy of the flux that this defect carries, while it's dilute and in equilibrium with the perfect crystal. A strongly bound one soon fills its sites, and then gains less. Another defect may carry more.", "easiest_direction_less_the_perfect_crystal_eV": {"r²SCAN": -0.35, "PBEsol": -0.16, "RPBE": -0.38}, "agreement": "The methods agree on the sign. In r²SCAN, PBEsol and RPBE that flux has a lower activation energy along the interface. They span 0.22 eV, or 58% of the largest."}, "log10_rates": {"about": "The common logarithm of (kT/h) exp(−E/kT), per second, with that migration barrier as E. The prefactor is assumed, and entropies and correlation are left out, so it may be off by a few powers of ten. It's for a defect that is already there.", "at_100_C": {"easiest direction": {"r²SCAN": -10.9, "PBEsol": -10.2, "RPBE": -9.8, "spread": 1.1}, "perfect crystal": {"r²SCAN": 0.6, "PBEsol": 0.6, "RPBE": 1.7, "spread": 1.1}}, "at_400_C": {"easiest direction": {"r²SCAN": -0.0, "PBEsol": 0.3, "RPBE": 0.6, "spread": 0.6}, "perfect crystal": {"r²SCAN": 6.3, "PBEsol": 6.3, "RPBE": 6.9, "spread": 0.6}}}}, "structures": {"of": "As in place of Si, with one Si vacancy, at the interface, relaxed in r²SCAN", "cell_A": [[9.0347, 0.0, 0.0], [4.4959, 7.8367, 0.0], [1.022, 0.5919, 23.6454]], "interface_at_z_A": 11.82, "symbols": "Mo Mo Mo Mo Ti Ti Ti Ti Ti Ti Ti Ti Ti N N N N N N N N N Si Si Si Si Si Si Si Si Mo Mo Mo Mo Mo Mo Mo Mo Mo Mo Mo Mo Mo Mo Mo Mo Mo Mo Mo Mo N N N N N N N N N Ti Ti Ti Ti Ti Ti Ti Ti Ti N N N N N N N N N Ti Ti Ti Ti Ti Ti Ti Ti Ti N N N N N N N N N Mo Mo Si Si Si Si Si Si Si Si Si Si Si Si Si Si Si Si Si Si Si Si Si Si Si Si Si Si Si Si Si Si Si Si Si Si Si Si Si Si Si Si Si Si As", "lowest_form_A": [[4.51, 1.83, 22.25], [9.05, 1.76, 21.85], [6.72, 5.64, 22.26], [11.35, 5.63, 22.25], [7.48, 6.09, 19.26], [4.51, 0.9, 19.25], [5.97, 3.5, 19.18], [10.53, 6.09, 19.25], [7.52, 0.87, 19.2], [9.01, 3.48, 19.15], [4.49, 6.07, 19.18], [1.48, 0.88, 19.15], [2.99, 3.49, 19.2], [9.01, 5.1, 20.23], [10.59, 7.89, 20.31], [7.52, 2.63, 20.37], [12.02, 5.24, 20.22], [13.54, 7.84, 20.37], [10.52, 2.62, 20.31], [6.03, 5.24, 20.21], [7.39, 7.9, 20.23], [4.51, 2.61, 20.22], [6.8, 3.04, 22.03], [4.54, 4.38, 22.4], [11.23, 3.02, 22.0], [9.05, 4.55, 21.96], [8.98, 6.95, 22.47], [6.93, 8.21, 21.96], [13.53, 7.01, 22.03], [11.17, 8.22, 22.04], [9.13, 7.04, 0.82], [4.59, 7.04, 0.75], [6.87, 3.1, 0.75], [2.33, 3.1, 0.82], [10.24, 5.07, 3.06], [5.72, 5.07, 3.05], [7.99, 1.15, 3.03], [3.48, 1.15, 3.06], [2.33, 3.1, 5.32], [6.85, 3.1, 5.31], [4.58, 7.02, 5.31], [9.1, 7.03, 5.31], [3.46, 1.14, 7.58], [7.99, 1.15, 7.61], [5.69, 5.05, 7.55], [10.22, 5.05, 7.55], [9.11, 7.02, 9.68], [4.58, 6.93, 9.82], [6.76, 3.16, 9.84], [2.28, 3.08, 9.84], [4.67, 2.71, 13.15], [5.84, 5.15, 13.0], [7.63, 7.8, 13.05], [7.39, 2.73, 13.13], [9.04, 5.35, 13.05], [10.4, 7.78, 13.21], [10.65, 2.68, 12.98], [12.18, 5.33, 13.14], [13.56, 7.68, 13.12], [3.08, 1.82, 14.08], [4.48, 4.35, 14.4], [6.11, 7.02, 14.29], [6.03, 1.68, 14.24], [7.61, 4.43, 14.3], [9.01, 6.97, 14.54], [9.01, 1.74, 14.15], [10.62, 4.38, 14.08], [11.97, 7.02, 14.25], [4.51, 0.92, 15.53], [6.03, 3.52, 15.54], [7.5, 6.1, 15.57], [7.53, 0.88, 15.49], [9.04, 3.5, 15.46], [10.56, 6.08, 15.53], [1.52, 0.88, 15.46], [3.0, 3.49, 15.47], [4.53, 6.11, 15.54], [7.52, 7.84, 16.74], [4.51, 2.6, 16.73], [6.06, 5.26, 16.72], [10.54, 7.86, 16.79], [7.51, 2.6, 16.71], [9.02, 5.24, 16.75], [13.51, 7.84, 16.7], [10.55, 2.63, 16.62], [12.02, 5.24, 16.73], [9.02, 6.98, 17.99], [6.03, 1.75, 17.95], [7.52, 4.35, 17.93], [12.04, 6.98, 17.95], [9.02, 1.75, 17.92], [10.53, 4.34, 17.93], [6.0, 6.99, 17.93], [2.99, 1.76, 17.93], [4.5, 4.36, 17.96], [9.01, 3.38, 12.03], [1.42, 0.92, 12.01], [6.9, 0.52, 0.73], [4.61, 1.8, 0.78], [2.35, 0.53, 0.77], [9.09, 1.79, 0.66], [9.14, 4.4, 0.77], [6.83, 5.71, 0.87], [4.62, 4.43, 0.83], [11.37, 5.73, 0.78], [12.51, 6.39, 3.02], [10.23, 7.68, 3.06], [8.0, 6.38, 3.06], [5.69, 7.68, 3.04], [10.25, 2.46, 3.04], [7.97, 3.74, 3.04], [5.75, 2.46, 3.03], [3.44, 3.74, 3.05], [4.59, 4.41, 5.32], [11.35, 5.71, 5.31], [9.11, 4.41, 5.32], [6.83, 5.7, 5.3], [2.35, 0.5, 5.32], [9.1, 1.79, 5.33], [6.88, 0.51, 5.31], [4.58, 1.79, 5.31], [5.72, 2.45, 7.59], [3.41, 3.73, 7.6], [10.24, 2.45, 7.67], [7.96, 3.75, 7.61], [7.96, 6.36, 7.54], [5.69, 7.66, 7.59], [12.48, 6.36, 7.6], [10.24, 7.68, 7.55], [6.88, 0.4, 9.85], [2.35, 0.33, 9.81], [8.92, 1.7, 10.09], [9.07, 4.51, 9.85], [6.85, 5.69, 9.79], [4.54, 4.43, 9.76], [11.3, 5.67, 9.85], [4.46, 6.1, 12.19], [9.12, 7.01, 12.12], [5.98, 3.48, 12.2], [4.51, 1.75, 10.01]], "top_of_the_easiest_route_A": [[4.51, 1.83, 22.25], [9.05, 1.76, 21.85], [6.72, 5.64, 22.26], [11.35, 5.63, 22.25], [7.48, 6.09, 19.26], [4.51, 0.9, 19.25], [5.97, 3.5, 19.18], [10.53, 6.09, 19.25], [7.52, 0.87, 19.2], [9.01, 3.48, 19.15], [4.49, 6.07, 19.18], [1.48, 0.88, 19.15], [2.99, 3.49, 19.2], [9.01, 5.1, 20.23], [10.59, 7.89, 20.31], [7.52, 2.63, 20.37], [12.02, 5.24, 20.22], [13.54, 7.84, 20.37], [10.52, 2.62, 20.31], [6.03, 5.24, 20.21], [7.39, 7.9, 20.23], [4.51, 2.61, 20.22], [6.8, 3.04, 22.03], [4.54, 4.38, 22.4], [11.23, 3.02, 22.0], [9.05, 4.55, 21.96], [8.98, 6.95, 22.47], [6.93, 8.21, 21.96], [13.53, 7.01, 22.03], [11.17, 8.22, 22.04], [9.15, 7.02, 0.82], [4.61, 7.02, 0.75], [6.89, 3.08, 0.75], [2.35, 3.09, 0.83], [10.28, 5.04, 3.05], [5.76, 5.03, 3.06], [8.03, 1.12, 3.03], [3.52, 1.11, 3.06], [2.39, 3.06, 5.32], [6.9, 3.05, 5.31], [4.64, 6.98, 5.31], [9.16, 6.97, 5.31], [3.52, 1.06, 7.54], [8.06, 1.09, 7.58], [5.78, 4.97, 7.58], [10.29, 4.99, 7.54], [9.34, 6.88, 9.78], [4.66, 6.86, 9.77], [6.88, 3.06, 9.89], [2.28, 3.11, 9.84], [4.6, 2.75, 13.14], [5.72, 5.18, 12.98], [7.43, 7.91, 13.18], [7.32, 2.77, 13.14], [9.14, 5.3, 13.04], [10.45, 7.83, 13.12], [10.6, 2.68, 13.04], [11.89, 5.55, 12.85], [13.52, 7.73, 13.13], [3.05, 1.87, 14.14], [4.49, 4.36, 14.45], [6.02, 7.03, 14.32], [6.0, 1.69, 14.25], [7.63, 4.46, 14.28], [8.84, 7.09, 14.25], [8.97, 1.78, 14.15], [10.55, 4.33, 14.24], [12.02, 7.06, 14.35], [4.49, 0.91, 15.49], [5.99, 3.54, 15.52], [7.5, 6.13, 15.52], [7.5, 0.92, 15.5], [9.01, 3.52, 15.46], [10.52, 6.12, 15.51], [1.46, 0.9, 15.48], [2.98, 3.5, 15.5], [4.49, 6.12, 15.53], [7.52, 7.85, 16.73], [4.47, 2.62, 16.74], [6.02, 5.29, 16.72], [10.5, 7.86, 16.75], [7.49, 2.62, 16.69], [9.02, 5.29, 16.71], [13.47, 7.85, 16.72], [10.52, 2.65, 16.66], [12.03, 5.24, 16.74], [9.0, 6.99, 17.97], [6.02, 1.75, 17.94], [7.52, 4.37, 17.92], [12.01, 6.99, 17.96], [9.0, 1.76, 17.93], [10.51, 4.36, 17.93], [5.99, 6.99, 17.93], [2.98, 1.76, 17.93], [4.49, 4.37, 17.96], [8.95, 3.35, 12.02], [1.44, 0.92, 12.02], [6.92, 0.5, 0.73], [4.63, 1.78, 0.78], [2.37, 0.51, 0.78], [9.11, 1.77, 0.67], [9.16, 4.38, 0.78], [6.85, 5.69, 0.87], [4.64, 4.41, 0.83], [11.39, 5.71, 0.78], [12.55, 6.36, 3.03], [10.27, 7.65, 3.07], [8.04, 6.35, 3.07], [5.74, 7.65, 3.04], [10.29, 2.42, 3.05], [8.01, 3.71, 3.05], [5.79, 2.43, 3.04], [3.48, 3.71, 3.06], [4.65, 4.36, 5.34], [11.4, 5.66, 5.3], [9.17, 4.36, 5.31], [6.89, 5.66, 5.32], [2.41, 0.45, 5.34], [9.16, 1.74, 5.32], [6.93, 0.46, 5.32], [4.64, 1.74, 5.34], [5.77, 2.37, 7.68], [3.5, 3.64, 7.62], [10.3, 2.39, 7.65], [8.02, 3.68, 7.59], [8.04, 6.31, 7.59], [5.79, 7.61, 7.6], [12.58, 6.29, 7.54], [10.28, 7.62, 7.58], [7.06, 0.27, 9.7], [5.39, 1.29, 10.92], [9.09, 1.66, 9.97], [9.14, 4.4, 9.79], [6.92, 5.68, 9.82], [4.64, 4.26, 9.8], [11.51, 5.58, 9.74], [4.42, 6.18, 12.12], [10.35, 6.32, 12.14], [5.92, 3.52, 12.2], [3.16, 0.82, 10.2]]}, "run_times": ["search for forms and paths on the learned potential PET-MAD (140 atoms): 4,862 s on 16 vCPUs (AMD EPYC).", "r²SCAN relaxations of forms, paths and saddles in the DFT code, 19 runs (140 atoms): 11 to 205 s each on one H100.", "force constants on the learned potential PET-MAD, from which DFT's optimiser starts, 14 runs (140 atoms): 34 to 362 s each on 8 vCPUs (AMD EPYC, Intel Xeon).", "search for forms and paths on the learned potential PET-MAD, 17 runs (80 to 140 atoms): 2 to 2,353 s each on 8 vCPUs (AMD EPYC, Intel Xeon).", "r²SCAN single point, with a search for lower electronic states, in the DFT code, 10 runs (140 to 432 atoms): 41 to 69 s each on one H100.", "PBEsol stresses of the perfect crystal, for its lattice, in the DFT code (3 atoms): 20 s on 16 vCPUs (AMD EPYC).", "PBEsol single point, with a search for lower electronic states, in the DFT code, 6 runs (140 to 432 atoms): 22 to 35 s each on one H100.", "RPBE stresses of the perfect crystal, for its lattice, in the DFT code (3 atoms): 19 s on 16 vCPUs (AMD EPYC).", "RPBE single point, with a search for lower electronic states, in the DFT code, 6 runs (140 to 432 atoms): 21 to 34 s each on one H100.", "r²SCAN single point, with a search for lower electronic states, in the DFT code (141 atoms): 39 s on one H200.", "PBEsol single point, with a search for lower electronic states, in the DFT code (141 atoms): 22 s on one H200.", "RPBE single point, with a search for lower electronic states, in the DFT code (141 atoms): 22 s on one H200.", "r²SCAN relaxations of forms, paths and saddles in the DFT code, 3 runs (80 atoms): 260 to 942 s each on 8 vCPUs (AMD EPYC 9755).", "r²SCAN single point, with a search for lower electronic states, in the DFT code, 8 runs (80 to 81 atoms): 231 to 1,110 s each on 8 vCPUs (AMD EPYC, AMD EPYC 9755, Intel Xeon).", "PBEsol single point, with a search for lower electronic states, in the DFT code, 5 runs (80 to 81 atoms): 78 to 250 s each on 8 vCPUs (AMD EPYC, Intel Xeon).", "RPBE single point, with a search for lower electronic states, in the DFT code, 5 runs (80 to 81 atoms): 99 to 250 s each on 8 vCPUs (AMD EPYC, Intel Xeon).", "r²SCAN relaxation (80 atoms): 180 s on 8 vCPUs (Intel Xeon).", "rev-vdW-DF2 stresses of the perfect crystal, for its lattice, in the DFT code (3 atoms): 36 s on 16 vCPUs (Intel Xeon).", "rev-vdW-DF2 single point, with a search for lower electronic states, in the DFT code, 2 runs (80 to 81 atoms): 107 to 112 s each on 8 vCPUs (AMD EPYC).", "r²SCAN relaxation (431 atoms): 18 s on one H100.", "rev-vdW-DF2 single point, with a search for lower electronic states, in the DFT code, 2 runs (431 to 432 atoms): 26 to 34 s each on one H100."]}